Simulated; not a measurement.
{"formula": "LaPdCu4", "space_group": "P-6m2", "property": "optical response and colour of a metal", "method": {"name": "r²SCAN", "program": "dft", "known_error": "In our tests on 21 metals, its reflectance near 633 nm missed the measured one by 4 percentage points in the median, but by 19 to 28 in copper, TiN and AuAl₂, and in an earlier test by 38 in VN."}, "notes": ["The spectrum is that of independent particles, without local fields or spin–orbit coupling. The free electrons' damping isn't calculated, but taken as 0.1 eV. The transitions between bands are smeared by 0.1 eV, and their lifetimes, which would smooth peaks and dips, are left out.", "A reflectance is a flat surface's at normal incidence, and the colour is that of its mirror reflection in daylight. They and ε are means over polarisations. The film is free-standing and has that mean ε, and the sunlight is AM1.5G. The sphere is far smaller than the wavelength, and a value for a range is a mean over photon energy.", "r²SCAN puts the filled d bands of Cu too high, so any transitions from them begin too low, in a true metal by some tenths of an eV. r²SCAN misplaces the f levels of La, so the transitions from or to them are unreliable.", "The lowest plasmon is taken as the first energy at which ε₁ rises through zero with an ε₂ under 2, or under 5 if that zero is sharp. The strongest peak of energy loss can lie far higher. Over 8 eV ε₁ often grazes zero, so the plasmon can be many eV wide, and another zero could have counted. Its energy hasn't been tested against measurement."], "caution": "The crystal's structure or ground state is in some doubt; see the notes after the results.", "structure": {"cell": {"a": 5.171, "c": 4.176}, "sites": [["La", "1a", 0, 0, 0], ["Pd", "1c", "1/3", "2/3", 0], ["Cu", "1e", "2/3", "1/3", 0], ["Cu", "3k", 0.5039, 0.4961, 0.5]], "relaxed_in": "r²SCAN", "starting_structure": "a calculated one, made by putting other elements into a structure from the Materials Project or the Crystallography Open Database and relaxing it with the learned potential PET-OMat"}, "values": {"unscreened_plasma_energy_of_free_electrons_eV": 4.36, "least_unscreened_plasma_energy_over_polarisations_eV": 3.39, "polarisation_of_plasmon_and_onset": "along c", "lowest_plasmon_eV": 22.4, "interband_onset_eV": null, "reflectance_percent": {"450 nm": 49, "550 nm": 51, "633 nm": 56, "650 nm": 57}, "permittivity_at_633_nm": {"ε1": -4.2, "ε2": 12}, "interband_ε2": {"0.5 eV": 121, "0.75 eV": 76, "1 eV": 37, "1.25 eV": 21, "1.5 eV": 13, "2 eV": 12, "3 eV": 11, "5 eV": 6.6}, "plasmonic_quality_−ε1/ε2_at_633_nm": 0.34, "colour_CIELAB": {"L*": 77, "a*": 2, "b*": 3, "C*": 3}, "sunlight_absorbed_by_an_opaque_piece_percent": 35, "daylight_through_a_10_nm_film_percent": 34, "width_of_hyperbolic_range_eV": 0.0, "absorption_of_a_small_sphere_in_water_um2_per_um3": {"400 to 700 nm": 22, "700 to 1350 nm": 5.3}, "mean_interband_ε2_from_800_to_2500_nm": 48}, "ground_state": {"method": "r²SCAN", "program": "dft", "energy_above_hull_meV_per_atom": 34, "magnetic_order": "none"}, "notes_on_the_results": {"notes": ["The DFT code found the electrons' ground state again for the spectrum, with its own PAW datasets, at the structure that an earlier build had relaxed. The spectrum's ε₁ includes, at each photon energy, the part from the empty bands above those that are summed, and from the atoms' cores where their datasets allow that.", "The free electrons' plasma energy is 4.36 eV (3.4 across c and 5.8 along c). The plasmon is given for light polarised along c, where the crystal conducts best. That polarisation's ε₁ first rises through zero at 4.18 eV, but with an ε₂ of 5.3 that is too damped to count as a plasmon. The lowest zero that is sharp, or has little loss, is the plasmon at 22.40 eV.", "For light polarised along c, the ε₂ of the transitions between bands is already over 1 at 0.3 eV, the lowest energy that is looked at, so no onset is given. A clear window, in which it stays under 1 just above the plasmon, is looked for only where the plasmon lies under 5 eV.", "At 633 nm, by axis, ε is −1.9 + 14i across c and −8.9 + 9.6i along c. Depending on the polarisation, it reflects 51% across c and 66% along c, a contrast of 15 points.", "The absorption of a small sphere of it in water has no strong, clear peak between 0.5 and 5 eV, but rises to 76 μm² per μm³ by 5 eV. The sphere's plasmon needs ε₁ near −3.5 and a small ε₂.", "From 4.19 eV to 4.59 eV, ε₁ is negative for one polarisation and positive for another, and that is the widest of several such stretches. But to count as hyperbolic it has to be larger in size than ε₂ in both, and no such range is 0.05 eV wide. Within that stretch it comes nearest at 4.38 eV, where ε is −1.1 + 7.0i across c and 0.97 + 5.7i along c.", "The remaining notes are on the crystal's structure and ground state.", "The crystal lies 34 meV per atom above another structure of this formula, one from our own calculations in space group Cmmm."]}, "run_times": {"this_property": ["r²SCAN single point with independent-particle optics (6 atoms, 891 k-points, 48 empty bands, k·p interpolation between the k-points): 25 s on 16 vCPUs (Intel Xeon)."]}}